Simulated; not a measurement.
{"formula": "SiC", "space_group": "P6_3mc", "property": "point defect", "of": {"defect": "interstitial Pd"}, "method": {"name": "r²SCAN supercell at one k-point, searched from several starting structures in PBEsol, corrected for its size, and set against HSE06's band edges, with the energies of the states that are stable or nearly so from a larger supercell of 184 atoms", "program": "VASP 6.6.1, with our DFT code for the band edges and the permittivity, and pydefect 0.10.1 for the correction", "known_error": "Twenty-nine levels of Ti to Cu, nearly all in tetrahedral semiconductors, were 0.2 eV from measured ones on average, but both in gaps of over 3.5 eV were 0.8 too high; formation energies were 0.5 eV off for Schottky and Frenkel pairs, nearly all in halides, and a like calculation of neutral oxygen vacancies was 0.8 eV off; those tests had no larger supercell and no 4d or 5d guest."}, "notes": ["Charges from +4 to 0 were calculated, in a supercell of 96 atoms whose images lie 10.1 Å apart. There, at one mean-value k-point, away from Γ, VASP relaxed 30 defect structures with PBEsol, and then, with r²SCAN, the best at each charge that the defect held. A relaxation stops, often at its first step in the second functional, once it is predicted to gain under 4 meV more in the first or 8 meV in the second, and that gain is counted. One that runs out of steps may have up to 50 meV left. The size correction (after Kumagai and Oba) uses a static permittivity of 9.8 to 10.4 by axis.", "The remaining notes are on the crystal's structure and ground state.", "A crystal with this formula and space group has been made, but this one began from another, predicted structure, and needn't have the same arrangement of atoms.", "The gap in r²SCAN is typically 20 to 30% too narrow, by our tests."], "caution": "Some of these results are doubtful; see the notes after them.", "structure": {"cell": {"a": 3.078, "c": 10.076}, "sites": [["Si", "2a", 0, 0, 0], ["Si", "2b", "1/3", "2/3", 0.2501], ["C", "2a", 0, 0, 0.1874], ["C", "2b", "1/3", "2/3", 0.4381]], "relaxed_in": "r²SCAN", "starting_structure": "a calculated one from the Alexandria database"}, "values": {"host_band_gap_eV": 3.14, "stable_charges": [2, 1, 0], "further_charges_may_be_stable": true, "transition_levels": [{"charges": "+2/+1", "above_valence_band_eV": 0.4, "below_conduction_band_eV": 2.74}, {"charges": "+1/0", "above_valence_band_eV": 1.16, "below_conduction_band_eV": 1.98}], "formation_energy_with_fermi_level_at_valence_band_top_eV": {"+4": 7.74, "+3": 7.2, "+2": 7.08, "+1": 7.49, "0": 8.65}, "formation_energy_with_fermi_level_in_mid_gap_eV": 8.65, "growth_for_these_energies": {"favours_the_defect": "most", "chemical_potentials_from_elements_at_0_K_eV": {"Pd": -0.72}, "in_equilibrium_with": ["elemental C", "solid Pd₂Si from the Materials Project"]}, "unpaired_electrons": {"+2": 0, "+1": 1, "0": 0}, "capture_of_a_carrier": {"charge_before": 1, "captures": "electron", "zero_phonon_line_eV": 1.98, "relaxation_energy_eV": 0.44, "mean_phonon_energy_meV": 61, "huang_rhys_factor": null, "classical_barrier_to_nonradiative_capture_eV": 1.36, "emission_peak_if_radiative_eV": 1.54, "emission_width_at_300_K_eV": 0.42}}, "ground_state": {"method": "r²SCAN", "program": "our DFT code", "energy_above_hull_meV_per_atom": 0, "magnetic_order": "none"}, "notes_on_the_results": {"notes": ["Aligned by the mean electrostatic potential, HSE06's valence-band top lies 0.49 eV below r²SCAN's, and its conduction-band bottom 0.04 eV above r²SCAN's, whose gap is 2.61 eV with the supercell's settings. Unless it is said below, a deep level stays put while those edges move, so its depth changes by that edge's shift.", "With r²SCAN, VASP also relaxed the states that are stable or nearly so in a larger supercell, of 184 atoms whose images lie 13.0 Å apart, and corrected them likewise. That changed their energies by −0.10 eV at +3, −0.01 eV at +2, −0.11 eV at +1 and −0.04 eV at 0. The results include those changes, while the structures, the relaxation that follows a capture and any other state's energy are the first cell's. Counting from the valence-band top, the first cell alone gave (+2/+1) at 0.50 eV; (+1/0) at 1.10 eV.", "At a charge of +2, it has 3 C at 1.85 to 2.11 Å and 2 Si at 2.17 Å. At a charge of +1, with one unpaired electron and 59% of the atoms' spin on one C and one Pd, it has 4 C at 1.97 to 2.25 Å and 4 Si at 2.14 to 2.41 Å. At a charge of 0, it has 4 C at 2.07 to 2.10 Å and 6 Si at 2.28 to 2.34 Å.", "At a charge of +4 it or the atoms near it can rearrange, but the best such structure that was found misses being stable by 0.66 eV where it comes nearest: it has 6 C at 2.16 to 2.23 Å and 3 Si at 2.19 Å.", "From its element at 0 K, whatever else that would form, it costs 0.72 eV less.", "At a charge of +1 the defect can capture an electron from the conduction-band bottom, which frees 1.98 eV. The atoms then move, by 5.1 amu^½ Å in mass-weighted distance, and give 0.44 eV to phonons, so the emission peaks at 1.54 eV. Of that relaxation, 0.10 eV is the correction for the cell's size, mostly for the ions' polarisation beyond it. The motion and its forces are only those within the cell. By the forces that set off that motion, the phonons' mean energy is 61 meV, and so the Huang–Rhys factor is 7.1. That makes the band 0.38 eV wide at half its height in the cold, and 0.42 eV at 300 K. The two states' parabolas cross 1.4 eV up, which is the classical barrier to capture without light. Any error in HSE06's gap passes into these energies. Stiff modes rule the phonons' mean energy, and far softer ones the atoms' motion, so that Huang–Rhys factor can't be trusted. This isn't the light of a transition within Pd's own d or f shells, which wasn't calculated. In our tests in GaN, this method's emission peaks were 0.15 to 0.9 eV too low.", "Where Pd has a partly filled d or f shell, its levels are less sure, since r²SCAN misplaces such a shell. No run was made at a negative charge, since the search stops where PBEsol shows no level of the defect's own for more electrons, so such a state isn't ruled out.", "At a charge of +3, where it isn't stable, the last carriers may be the band's own, which only so small a cell holds near the defect. The size correction reaches 3.8 eV in the first supercell, so the energy at a charge of +4 and +3 is less sure. The level (+2/+1) lies inside r²SCAN's own valence band, and would leave the gap if it moved with that edge to HSE06's. Each charge's spin was chosen at a k-point that splits degenerate levels, and in PBEsol unless another came close there, so a higher one may be the true one. Only its likeliest places were calculated, so a lower one may have been missed. Only the nearest neighbours are listed, so longer bonds may be left out. HSE06 often makes so wide a gap too narrow, by a few tenths of an eV or, in the widest, by over 2 eV, so levels may lie further from one edge or both than is given, and one just inside the true gap may be missed. The edges' error also passes into the formation energies of charged states, and of those with a shallow or localised carrier.", "The functionals r²SCAN and HSE06 agree that this defect can turn positive (a donor level), and that it is stable at a charge of +2, +1 and 0. A level counts here however deep it is, and needn't dope the crystal. Further charges may be stable in each. Of the levels that can be compared, (+1/0) differs most: r²SCAN and HSE06 put it 37% and 30% of the way up their gaps, and differ by 7% of the gap. These results aren't independent: the hybrid starts from r²SCAN's structures and spins and tries no other charge, and r²SCAN takes HSE06's band edges. The defect wasn't calculated in DD-RSH-CAM.", "Across a series of dopants between the atoms in this crystal, r²SCAN, HSE06 and DD-RSH-CAM mostly agree on the trend of the levels that all three give as values. Among 19 dopants, 210 pairs of those levels have the same charges and lie at least 5% of the gap apart in some functional, and all three put 181 of these pairs in the same order. That leaves out any level that one of them doesn't settle, on which they may agree less. On whether a dopant can turn positive, negative, both or neither anywhere in the gap, they agree for 19 of the 19 whose stable charges all three give."]}, "run_times": {"this_property": ["Our DFT code, r²SCAN single point (8 atoms, 192 k-points): 10 s on 4 vCPUs (Intel Xeon).", "Our DFT code, HSE06 single point with band energies (8 atoms, 192 k-points, bands at 2 k-points): 10 s on 16 vCPUs (Intel Xeon).", "Our DFT code, r²SCAN single point with band energies (8 atoms, 300 k-points, bands at 4 k-points): 7 s on 4 vCPUs (Intel Xeon).", "Our DFT code, r²SCAN DFPT Γ-point phonons, permittivity and Born charges with their ground state (8 atoms, 192 k-points, further k-points of its own for the field's response): 13 s on 16 vCPUs (Intel Xeon).", "pydefect, finite-size charge corrections, 33 runs: 2 to 3 s each on 4 vCPUs (Intel Xeon), summing to 69 s.", "Its runs, timed or not, include those on the perfect crystal, and any on an element, but not those behind its hull of competing phases."]}}